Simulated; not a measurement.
{"formula": "KPb2Cl5", "space_group": "P2_1/c", "property": "refractive index and optical absorption", "method": {"name": "r²SCAN+rVV10 by independent particles, moved to HSE06's gap, without excitons, local fields, phonons or spin–orbit coupling", "program": "dft", "known_error": "In our tests on 54 crystals with direct gaps over 1.2 eV, it missed the refractive index measured below the gap by 3% on average, while Abbe numbers were about a quarter too high, and absorption near the edge was often only half the measured."}, "notes": ["If p, d or f levels of Pb form a band edge, spin–orbit coupling mixes them, which can brighten a weak or forbidden transition, though not one that parity forbids, and can shrink the spread between polarisations.", "The onsets share the error of HSE06's gap. In our tests on ten halides of Tl or Pb, HSE06 without spin–orbit coupling missed the measured gap by 0.3 eV on average, either way.", "In our tests on five halides of Tl or Pb, HSE06's gap with the coupling was 0.4 to 1.0 eV narrower than the measured one.", "Coordinates of k are in the reciprocal axes of the conventional cell.", "The remaining notes are on the crystal's structure and ground state.", "Without spin–orbit coupling, the gap in r²SCAN+rVV10 of a halide of Tl or Pb is typically about 10% too narrow.", "With spin–orbit coupling a gap in r²SCAN+rVV10 is usually too narrow, so it needn't be nearer the real one than the gap without."], "caution": "Some of these results are doubtful; see the notes after them.", "values": {"refractive_index_at_long_wavelengths": 2.02, "electronic_permittivity": 4.09, "refractive_index_at_589_nm": 2.09, "refractive_index_at_589_nm_by_polarisation": {"along b": 2.08, "at 20° from c": 2.08, "at 20° from a": 2.09}, "birefringence_at_long_wavelengths": 0.016, "birefringence_at_589_nm": 0.016, "abbe_number": 23, "onset_of_direct_absorption_at_1_per_μm_eV": 4.76, "onset_above_band_gap_eV": 0.17, "onset_of_direct_absorption_at_10_per_μm_eV": 4.96, "direct_absorption_at_589_nm_per_μm": 0, "efficiency_of_an_ideal_solar_cell_0.5_μm_thick_by_direct_absorption_percent": 0.0}, "structure": {"cell": {"a": 8.811, "b": 7.871, "c": 12.409, "beta": 89.99}, "sites": [["K", "4e", 0.0089, 0.0514, 0.3302], ["Pb", "4e", 0.2449, 0.5689, 0.4931], ["Pb", "4e", 0.4934, 0.5123, 0.1752], ["Cl", "4e", 0.0422, 0.1787, 0.0843], ["Cl", "4e", 0.2638, 0.689, 0.7222], ["Cl", "4e", 0.2701, 0.1558, 0.8112], ["Cl", "4e", 0.2747, 0.5386, 0.9988], ["Cl", "4e", 0.4571, 0.1671, 0.0978]], "relaxed_in": "r²SCAN+rVV10", "starting_structure": "a calculated one from the Materials Project"}, "ground_state": {"method": "r²SCAN+rVV10", "program": "dft", "energy_above_hull_meV_per_atom": 0, "magnetic_order": "none"}, "notes_on_the_results": {"notes": ["Every transition is moved up by 0.57 eV, which makes the least direct gap 4.73 eV, as in HSE06. The band gap in HSE06 is 4.59 eV, and without phonons nothing is absorbed between the two.", "The transition across r²SCAN+rVV10's least direct gap, at a point near k = (0.12, 0.21, 0.14), is weak: its Kane energy 2|p|²/m is 0.13 eV, as a mean over polarisations. The first transition at that point whose mean Kane energy is 1 eV or more lies 0.75 eV higher.", "Some polarisation reaches 1 per μm at 4.73 eV, and at 4.82 eV all of them do, a spread of 0.09 eV. The first polarisation lies along b and the last at 20° from a, 90° apart.", "Up to 12 eV, the mean ε₂, smoothed by 0.1 eV, has a peak of 9.2 at 6.5 eV.", "Spin–orbit coupling, which is left out, narrows the least direct gap by 0.67 eV, and may move the onsets by as much.", "The remaining notes are on the crystal's structure and ground state.", "The ground state's band edges weren't searched for again with spin–orbit coupling, so its gap with that may be too wide."]}, "run_times": {"this_property": ["HSE06 single point with band energies (32 atoms, 8 k-points, bands at 6 k-points): 28 s on 32 vCPUs (AMD EPYC).", "r²SCAN+rVV10 single point with independent-particle optics (32 atoms, 24 k-points, 12-point k-mesh for the optics, 298 bands, k·p interpolation between the k-points): 62 s on 16 vCPUs (AMD EPYC).", "r²SCAN+rVV10 single point with independent-particle optics (32 atoms, 24 k-points, 1 k-point for the optics, 76 empty bands): 31 s on 16 vCPUs (AMD EPYC).", "Together these used 40 vCPU-minutes."]}}